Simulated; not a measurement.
{"formula": "Y2Ir3Ge4", "space_group": "Cmce", "property": "relaxed structure and formation energy", "method": {"name": "r²SCAN", "program": "our DFT code", "known_error": "On alloys and other crystals with few anions or none in our tests, it missed measured formation enthalpies by 0.05 eV per atom and volumes by 1.5% on average. Its competing phases and elements may have used any of our builds. Put on one zero, their energies agreed within 0.13 meV per atom in nine of ten, but about one magnetic run in fifty ended in another state."}, "notes": ["A learned potential took the relaxation's first steps, and DFT finished it. No distortion of lower symmetry was looked for, except any that an order of spins or orbitals brings, so the crystal may be unstable against one.", "The values with spin–orbit coupling rest on a further run, with no atom moved. All the others leave it out. In our tests on six compounds, our DFT code and VASP differed by 0.01 eV per atom on average in the coupling's effect on the formation energy.", "The hull is built from a list of measured and predicted phases of these elements, in the same method. Most of those were relaxed by a learned potential and then loosely by DFT, which in a few left the potential's cell as it was.", "In our tests the cohesive energies of 22 transition metals missed by 0.4 eV per atom on average, and a compound carries its elements' errors in proportion.", "The states at the Fermi level are averaged over about 0.1 eV.", "A label such as Ir1 counts that element's sites, in the structure's order.", "The formation energy is relative to hcp Y (ferromagnetic in r²SCAN, unlike the real metal; the moments lower that metal by about 40 meV per Y atom), fcc Ir and diamond Ge.", "Our list of phases has no other structure of this formula, so none was compared."], "structure": {"cell": {"a": 5.697, "b": 14.869, "c": 7.383}, "sites": [["Y", "8f", 0, 0.1105, 0.4093], ["Ir", "4a", 0, 0, 0], ["Ir", "8e", 0.25, 0.2736, 0.25], ["Ge", "8e", 0.25, 0.4411, 0.25], ["Ge", "8f", 0, 0.1817, 0.0296]], "relaxed_in": "r²SCAN", "before_relaxation": {"source": "a calculated one from the Alexandria database", "space_group": "Cmce", "cell": {"a": 5.73, "b": 14.956, "c": 7.453}, "sites": [["Y", "8f", 0, 0.1101, 0.4095], ["Ir", "4a", 0, 0, 0], ["Ir", "8e", 0.25, 0.2736, 0.25], ["Ge", "8e", 0.25, 0.4413, 0.25], ["Ge", "8f", 0, 0.1815, 0.0289]]}}, "values": {"formation_energy_eV_per_atom": -0.8, "energy_above_hull_meV_per_atom": 58, "cohesive_energy_eV_per_atom": 5.81, "band_gap_eV": 0.0, "states_at_fermi_level_per_eV_per_atom": 0.36, "unenhanced_sommerfeld_coefficient_mJ_per_K2_per_mol_of_atoms": 0.84, "density_g_per_cm3": 11.1, "volume_Å3_per_atom": 17.37, "magnetic_order": "none", "formation_energy_with_spin_orbit_eV_per_atom": -0.79, "band_gap_with_spin_orbit_eV": 0.0, "states_at_fermi_level_with_spin_orbit_per_eV_per_atom": 0.37, "dimensions_of_bonding": 3, "is_polar": false, "nearest_neighbours_Å": {"Ir–Ge": 2.49, "Y–Ge": 2.99}, "neighbours": {"Y": "8 Ge at 2.99 to 3.22 Å, 7 Ir at 3.05 to 3.44 Å and 3 Y (1 at 3.55 and 2 at 3.69 Å)", "Ir1": "6 Ge (4 at 2.49 and 2 at 2.71 Å) and 6 Y (4 at 3.36 and 2 at 3.44 Å)", "Ir2": "5 Ge (1 at 2.49, 2 at 2.56 and 2 at 2.59 Å), 2 Ir at 2.85 Å and 4 Y (2 at 3.05 and 2 at 3.37 Å)", "Ge1": "3 Ir at 2.49 Å, 4 Ge (2 at 2.85 and 2 at 3.10 Å) and 4 Y (2 at 2.99 and 2 at 3.12 Å)", "Ge2": "5 Ir (2 at 2.56, 2 at 2.59 and 1 at 2.71 Å), 4 Y (1 at 3.00, 2 at 3.07 and 1 at 3.22 Å) and 2 Ge at 3.10 Å"}, "lowest_mixture_of_other_formulas": [{"formula": "Y2Ir3Ge5", "space_group": "Ibam", "share_of_atoms": 0.444, "formation_energy_eV_per_atom": -0.78, "structure_is_from": "the Materials Project"}, {"formula": "Y4Ir7Ge6", "space_group": "Im-3m", "share_of_atoms": 0.378, "formation_energy_eV_per_atom": -0.942, "structure_is_by_analogy": true}, {"formula": "YIrGe2", "space_group": "Immm", "share_of_atoms": 0.178, "formation_energy_eV_per_atom": -0.875, "structure_is_from": "the Materials Project"}], "energy_above_that_mixture_meV_per_atom": 58}, "notes_on_the_results": {"notes": ["No lower state came from starting with parallel or opposed spins."]}, "run_times": {"relaxation_and_ground_state": ["The learned potential PET-MAD, first guess at the structure, which DFT may not use (18 atoms): 18 s on 4 vCPUs (Intel Xeon).", "Our DFT code, r²SCAN single point, 4 runs (18 atoms): from 18 s (96 k-points, light settings) to 28 s (36 k-points, spin-polarised) on 4 vCPUs (Intel Xeon), summing to 93 s.", "Our DFT code, r²SCAN single point, 9 runs: from 15 s (18 atoms, 96 k-points, spin-polarised, light settings) to 64 s (36 atoms, 72 k-points, spin-polarised, light settings) on 16 vCPUs (Intel Xeon), summing to 4.5 min.", "Our DFT code, r²SCAN relaxation, 2 runs (18 atoms): 23 s (120 k-points, 5 steps) and 28 s (320 k-points, 4 steps) on 16 vCPUs (Intel Xeon).", "Our DFT code, r²SCAN single point with band energies (18 atoms, 160 k-points, bands at 152 k-points): 36 s on 16 vCPUs (Intel Xeon).", "Our DFT code, r²SCAN single point with density of states (18 atoms, 72 k-points, 576-point k-mesh for the density of states): 36 s on 16 vCPUs (Intel Xeon).", "Our DFT code, r²SCAN+SOC single point with density of states (18 atoms, 72 k-points, 576-point k-mesh for the density of states): 96 s on 16 vCPUs (Intel Xeon).", "Together these used 2.3 vCPU-hours."]}}